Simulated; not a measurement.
{"formula": "DyPSe3S", "space_group": "P-1", "property": "point defect", "of": {"defect": "N on Se's site", "site": ["Se", "2i", 0.1222, 0.5321, 0.7683]}, "method": {"name": "r²SCAN+rVV10 supercell at one k-point, searched from several starting structures in PBEsol, corrected for its size, and set against HSE06's band edges", "program": "VASP 6.6.1, with our DFT code for the band edges and the permittivity, and pydefect 0.10.1 for the correction", "known_error": "Twenty-four acceptors' levels were 0.26 eV from measured ones on average, and mostly too deep; formation energies were 0.5 eV off for Schottky and Frenkel pairs, nearly all in halides, and a like calculation of neutral oxygen vacancies was 0.8 eV off."}, "notes": ["Only the nearest neighbours are listed, so longer bonds may be left out.", "The remaining notes are on the crystal's structure and ground state.", "Dy is calculated as trivalent, with its 4f electrons held in the core, so their moment and levels are left out. Its PAW file is pslibrary's, regenerated with an added f projector that was set by agreement with VASP.", "The gap in r²SCAN+rVV10 is typically 20 to 30% too narrow, by our tests."], "caution": "Some of these results are doubtful; see the notes after them.", "values": {"stable_charges": null, "transition_levels": null, "formation_energy_with_fermi_level_at_valence_band_top_eV": null, "formation_energy_with_fermi_level_in_mid_gap_eV": null}, "structure": {"cell": {"a": 6.641, "b": 6.8, "c": 7.163, "alpha": 84.93, "beta": 88.43, "gamma": 80.18}, "sites": [["Dy", "2i", 0.2116, 0.1968, 0.0656], ["P", "2i", 0.3076, 0.7705, 0.7989], ["Se", "2i", 0.0737, 0.0423, 0.7344], ["Se", "2i", 0.1222, 0.5321, 0.7683], ["Se", "2i", 0.4267, 0.2612, 0.3841], ["S", "2i", 0.3951, 0.7777, 0.073]], "relaxed_in": "r²SCAN+rVV10", "starting_structure": "a calculated one from the Open Quantum Materials Database"}, "ground_state": {"method": "r²SCAN+rVV10", "program": "our DFT code", "energy_above_hull_meV_per_atom": 12, "magnetic_order_without_4f_moments": "none"}, "notes_on_the_results": {"notes": ["Charges from +1 to −1 were calculated, in a supercell of 48 atoms whose images lie 11.0 Å apart. There, at one mean-value k-point, away from Γ, VASP relaxed ten defect structures with PBEsol, and then, with r²SCAN+rVV10, the best at each charge that the defect held. A relaxation stops, often at its first step in the second functional, once it is predicted to gain under 4 meV more in the first or 8 meV in the second, and that gain is counted. One that runs out of steps may have up to 50 meV left. The size correction (after Kumagai and Oba) uses a static permittivity of 5.5 to 10.9 by axis. Of three sites it is on the one that is lowest at a charge of −1, by 0.25 and 0.79 eV in PBEsol. Its other charges were started only there, and on another site its levels may differ.", "The band edges are HSE06's, by our DFT code, 2.1 eV apart. Aligned by the mean electrostatic potential, HSE06's valence-band top lies 0.29 eV below r²SCAN+rVV10's, and its conduction-band bottom 0.27 eV above r²SCAN+rVV10's, whose gap is 1.57 eV with the supercell's settings. The 4f electrons of Dy are held in the core, so any band edge, level or trapping that they would bring is left out. Unless it is said below, a deep level stays put while those edges move, so its depth changes by that edge's shift.", "The defect's levels aren't settled, since at a charge of +1 the whole cell rearranged. Started from the same rearrangement, the perfect supercell gains nothing that matters in PBEsol, so the rearrangement is the defect's own, and reaches too far for this cell.", "The study goes on without counting those runs of the defect, so none of the numbers below is settled. That leaves no calculated state at a charge of +1, though one there may be stable. It may lie far lower, so any formation energy below may be far too high, and any charge beyond those that were calculated is a guess. As the Fermi level rises through the gap, the defect's charge goes from 0 to −1. (0/−1) lies 0.79 eV above the valence-band top and 1.34 eV below the conduction-band bottom: its hole traps itself on a single Se (one with 1 Dy and 1 P neighbours). That comes from the closed shell's own orbital, counted from the band edge, which avoids the self-interaction that spreads such a carrier. This level moves with that edge, so HSE06's shift is no part of its depth.", "At a charge of −1, it has 1 P at 1.60 Å and 2 Dy at 2.25 to 2.31 Å, where Se had 1 P at 2.23 Å and 2 Dy at 2.93 to 2.97 Å, and lies 1.1 Å off the site. At a charge of 0 the defect has the trapped hole. 54% of its orbital is on one Se, with 12% on one S and 7% on another Se nearby. The first Se's bond to P, of 2.21 Å, lengthens by 0.06 Å, and its bond to Dy, of 2.79 Å, lengthens by 0.19 Å. Farther out, two S at 3.51 to 6.81 Å move most, by 0.29 Å inwards.", "Formation energy, not settled: 1.36 eV with the Fermi level in mid-gap (1.63 eV at the valence-band top and 0.30 eV at the conduction-band bottom), under the conditions of growth that favour the defect most, with chemical potentials, counted from the elements at 0 K, of −1.03 eV for N and −0.14 eV for Se, in equilibrium with N₂ gas at 1000 K and 1 bar, solid DyPSe₄ from OQMD, solid Dy₈Se₁₅ (structure by analogy) and solid PSe from the Materials Project. These energies put the crystal 12 meV per atom above its competing phases of other formulas, which is within the functional's error, so it is taken as level with them, which narrows the chemical potentials' range or fixes them.", "At a charge of 0 the defect can capture an electron from the conduction-band bottom, which frees 1.34 eV. Its luminescence isn't settled, since its levels aren't, so these numbers are only for information. The atoms then move, by 5.5 amu^½ Å in mass-weighted distance, and give 0.49 eV to phonons, so the emission peaks at 0.85 eV. Of that relaxation, 0.11 eV is the correction for the cell's size, mostly for the ions' polarisation beyond it. The motion and its forces are only those within the cell. By the forces that set off that motion, the phonons' mean energy is 32 meV, and so the Huang–Rhys factor is 15. That makes the band 0.30 eV wide at half its height in the cold, and 0.40 eV at 300 K. The two states' parabolas cross 0.37 eV up, which is the classical barrier to capture without light. Any error in HSE06's gap passes into these energies.", "At a charge of +1 at least one starting structure didn't settle, or rearranged the whole cell, and is left out.", "These further numbers aren't settled. A state at a charge of +1 isn't counted, since the whole cell rearranged. If it is counted, then by r²SCAN+rVV10's own states, at +1, 0 and −1, without the trapped one, the uncounted state at a charge of +1 misses being stable by 0.03 eV."]}, "run_times": {"this_property": ["Our DFT code, r²SCAN single point (12 atoms, 36 k-points): 14 s on 4 vCPUs (Intel Xeon).", "Our DFT code, r²SCAN single point (12 atoms, 140 k-points): 19 s on 16 vCPUs (Intel Xeon).", "Our DFT code, r²SCAN single point with band energies, 2 runs (12 atoms, 36 k-points): 10 s (bands at 66 k-points) and 12 s (bands at 126 k-points) on 16 vCPUs (AMD EPYC).", "Our DFT code, r²SCAN single point with band energies, 2 runs (12 atoms): 24 s (36 k-points, bands at 15 k-points) and 33 s (60 k-points, bands at 4 k-points) on 4 vCPUs (Intel Xeon).", "Our DFT code, HSE06 single point with band energies (12 atoms, 36 k-points, bands at 5 k-points): 3.9 min on 16 vCPUs (AMD EPYC).", "Our DFT code, r²SCAN DFPT Γ-point phonons, permittivity and Born charges with their ground state (12 atoms, 48 k-points, 576-point k-mesh for the field's response in a reduced basis): 11 min on 16 vCPUs (AMD EPYC).", "pydefect, finite-size charge corrections, 13 runs: 2 to 6 s each on 4 vCPUs, summing to 46 s.", "Its runs, timed or not, include those on the perfect crystal, and any on an element, but not those behind its hull of competing phases."]}}